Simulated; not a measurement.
{"formula": "Hf3Ni4Bi4", "space_group": "I-42m", "property": "point defect", "of": {"defect": "Te on Bi's site", "site": ["Bi", "4c", 0, 0.5, 0]}, "method": {"name": "r²SCAN supercell at one k-point, searched from several starting structures in PBEsol, corrected for its size, and set against HSE06's band edges", "program": "VASP 6.6.1, with our DFT code for the band edges and the permittivity, and pydefect 0.10.1 for the correction"}, "notes": ["Charges from +1 to −1 were calculated, in a supercell of 55 atoms whose images lie 11.5 Å apart. There, at one mean-value k-point, away from Γ, VASP relaxed eleven defect structures with PBEsol, and then, with r²SCAN, the best at each charge that the defect held. A relaxation stops, often at its first step in the second functional, once it is predicted to gain under 4 meV more in the first or 8 meV in the second, and that gain is counted. One that runs out of steps may have up to 50 meV left. The size correction (after Kumagai and Oba) uses a static permittivity of 24 to 25 by axis. Of two sites it is on the one that is lowest at a charge of +1, by 0.01 eV in PBEsol. Its other charges were started only there, and on another site its levels may differ.", "Only the nearest neighbours are listed, so longer bonds may be left out.", "The remaining notes are on the crystal's structure and ground state.", "Without spin–orbit coupling, the gap in r²SCAN of a compound of Pb, Bi or Po can be far wider than the real one, as it is in PbTe and Bi₂Te₃."], "caution": "Some of these results are doubtful; see the notes after them.", "structure": {"cell": {"a": 6.18, "c": 12.161}, "sites": [["Hf", "2a", 0, 0, 0], ["Hf", "4d", 0, 0.5, 0.25], ["Ni", "8i", 0.2339, 0.2339, 0.1305], ["Bi", "4c", 0, 0.5, 0], ["Bi", "4e", 0, 0, 0.2686]], "relaxed_in": "r²SCAN", "starting_structure": "a calculated one from the Open Quantum Materials Database"}, "values": {"host_band_gap_eV": 0.56, "stable_charges": [1, 0], "further_charges_may_be_stable": true, "transition_levels": [{"charges": "+1/0", "above_valence_band_eV": 0.55, "below_conduction_band_eV": 0.01, "kind": "shallow donor"}], "formation_energy_with_fermi_level_at_valence_band_top_eV": {"+1": -0.02, "0": 0.53}, "formation_energy_with_fermi_level_in_mid_gap_eV": 0.26, "growth_for_these_energies": {"favours_the_defect": "most", "chemical_potentials_from_elements_at_0_K_eV": {"Te": -1.09, "Bi": 0.0}, "in_equilibrium_with": ["elemental Bi", "solid HfNi₃ from the Materials Project", "solid HfTe₂ from the Materials Project"]}}, "ground_state": {"method": "r²SCAN", "program": "our DFT code", "energy_above_hull_meV_per_atom": 0, "magnetic_order": "none"}, "notes_on_the_results": {"notes": ["Aligned by the mean electrostatic potential, HSE06's valence-band top lies 0.13 eV below r²SCAN's, and its conduction-band bottom 0.07 eV below r²SCAN's, whose gap is 0.49 eV with the supercell's settings. These values leave out spin–orbit coupling, which hardly changes the ground state's gap. Unless it is said below, a deep level stays put while those edges move, so its depth changes by that edge's shift.", "The level (+1/0) is shallow: no deeper state of its electron was found by a search that began in PBEsol, and a hydrogen-like model with a calculated band mass of 0.35 free-electron masses binds it by under 0.01 eV.", "At a charge of +1, it has 4 Ni at 2.63 Å and 4 Hf at 3.04 to 3.11 Å, where Bi had 4 Ni at 2.70 Å and 4 Hf at 3.04 to 3.09 Å.", "This method can miss carriers that trap themselves on low-spin Co in its oxides, so it may miss one on Ni here, and a shallow level may in truth be deep. At a charge of −1 the extra electrons spread widely from each of the search's usual starting structures that settled in PBEsol, whose conduction band lies too low. So four distorted starting structures were relaxed again at a k-point where that band lies 0.36 eV higher. None gave a settled structure with those electrons localised in the gap. A DX centre isn't ruled out.", "With the Fermi level less than 0.02 eV above the valence-band top its energy is below zero, so it would form until it had pushed the Fermi level back."], "on_the_method": {"known_error": "Twenty donors' levels were 0.15 eV from measured ones on average, but the seven deeper than 0.1 eV were 0.4 off and the worst 1.4; formation energies were 0.5 eV off for Schottky and Frenkel pairs, nearly all in halides, and a like calculation of neutral oxygen vacancies was 0.8 eV off."}}, "run_times": {"this_property": ["Our DFT code, r²SCAN single point (11 atoms, 36 k-points): 15 s on 4 vCPUs (Intel Xeon).", "Our DFT code, HSE06 single point with band energies (11 atoms, 75 k-points, bands at 8 k-points): 2.6 min on 16 vCPUs (AMD EPYC).", "Our DFT code, r²SCAN single point with band energies (11 atoms, 75 k-points, bands at 4 k-points): 20 s on 4 vCPUs (Intel Xeon).", "Our DFT code, r²SCAN DFPT Γ-point phonons, permittivity and Born charges with their ground state (11 atoms, 5×5×5 k-mesh, 7×7×7 k-mesh for the density and further k-points of its own for the field's response): 3.6 min on 16 vCPUs (Intel Xeon).", "pydefect, finite-size charge corrections, 10 runs: 2 s each on 4 vCPUs (AMD EPYC), summing to 20 s.", "Its runs, timed or not, include those on the perfect crystal, and any on an element, but not those behind its hull of competing phases."]}}